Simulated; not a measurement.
{"material": "Au(001) on PdSi(111) (MnP structure)", "family": "metal films on silicides and a germanide", "design": {"metal": "Au(001)", "substrate": "PdSi(111)"}, "interface": "Au(001) on PdSi(111) (MnP structure)", "metal_structure": "fcc", "model": "A clean film on a clean face, at 0 K. It is strained to a common cell with at least six of its atoms to a layer, and never to a smaller one or a multiple of that, even where the two lattices match, so it usually meets the face at many different sites. The work of adhesion is the work to part them, or twice the metal's surface energy if that is less. The contact angle follows from it by the Young–Dupré equation.", "method": "r²SCAN+rVV10 with PAW at 450 eV, in the DFT code. The learned potential PET-MAD searched for the face's reconstruction and the film's placing, and DFT relaxed the lowest that it found, with the ceramic's lower half held and the film's outer layers rigid. There is no dipole correction. Each material's crystal and surface energy, and an insulator's band edges, were calculated once beforehand, and aren't among this design's timed runs.", "check_against_measurements": {"summary": "No measurement of wetting was found for these crystals, so the values are unchecked. On insulating oxides and halides, the same method's changes were 0.73 J/m² off, against 0.84 for predicting none.", "properties": {}}, "work_of_adhesion_J_per_m2": 2.3, "work_to_part_J_per_m2": 2.3, "work_to_part_before_sides_relax_J_per_m2": 2.51, "work_to_part_by_PET_MAD_J_per_m2": 1.74, "given_back_as_sides_relax_J_per_m2": {"film": 0.15, "ceramic": 0.06}, "contact_angle_degrees": 49, "metal_surface_energy_J_per_m2": 1.39, "ceramic_surface_energy_mean_of_both_faces_J_per_m2": 1.53, "first_layer_above_highest_ceramic_atom_angstrom": 1.74, "first_layer_to_nearest_ceramic_atom": {"Au–Pd": {"least_angstrom": 2.6, "mean_angstrom": 2.87, "film_atoms": 11, "film_atoms_near_the_least": 8, "near_means_within_angstrom": 0.35}, "Au–Si": {"least_angstrom": 2.46, "mean_angstrom": 2.7, "film_atoms": 11, "film_atoms_near_the_least": 8, "near_means_within_angstrom": 0.35}}, "in_the_top_angstrom_of_a_cell_of_the_bare_face": "3 Pd and 3 Si", "area_angstrom2": 88.9, "film_principal_strains": [0.0118, -0.0502], "angle_as_laid_between_film_shortest_in_plane_bond_and_face_shortest_repeat_degrees": 25.0, "k_mesh": [4, 2, 1], "crystals": ["PdSi is indexed in Pnma, with a = 5.577 Å, b = 3.423 Å, c = 6.132 Å, as DFT relaxed it. It started from the Crystallography Open Database's entry 1527349, which PET-MAD relaxed first."], "structure_relaxed_by_PET_MAD": {"cell_angstrom": [[6.543, 0.0, 0.0], [2.963, 13.581, 0.0], [0.0, 0.0, 28.702]], "elements": ["Pd", "Pd", "Si", "Si", "Pd", "Pd", "Si", "Si", "Si", "Si", "Pd", "Pd", "Si", "Si", "Pd", "Pd", "Pd", "Pd", "Si", "Si", "Pd", "Pd", "Si", "Si", "Si", "Si", "Pd", "Pd", "Si", "Si", "Pd", "Pd", "Pd", "Pd", "Si", "Si", "Pd", "Pd", "Si", "Si", "Si", "Si", "Pd", "Pd", "Si", "Si", "Pd", "Pd", "Pd", "Pd", "Si", "Si", "Pd", "Pd", "Si", "Si", "Si", "Si", "Pd", "Pd", "Si", "Si", "Pd", "Pd", "Au", "Au", "Au", "Au", "Au", "Au", "Au", "Au", "Au", "Au", "Au", "Au", "Au", "Au", "Au", "Au", "Au", "Au", "Au", "Au", "Au", "Au", "Au", "Au", "Au", "Au", "Au", "Au", "Au", "Au", "Au", "Au", "Au", "Au", "Au", "Au", "Au", "Au", "Au", "Au", "Au", "Au", "Au", "Au"], "positions_angstrom": [[3.121, 3.592, 5.5], [7.874, 10.382, 5.5], [0.828, 2.995, 5.893], [5.581, 9.786, 5.893], [5.649, 4.768, 6.27], [3.858, 11.558, 6.27], [3.24, 5.844, 6.107], [7.993, 12.635, 6.107], [7.402, 6.466, 6.26], [5.612, 13.257, 6.26], [6.687, 0.726, 6.483], [4.896, 7.517, 6.483], [4.893, 2.385, 6.56], [3.103, 9.176, 6.56], [2.528, 1.803, 7.497], [7.281, 8.594, 7.497], [1.546, 4.532, 7.792], [6.298, 11.323, 7.792], [5.714, 4.095, 8.524], [3.923, 10.886, 8.524], [3.947, 5.825, 8.733], [8.7, 12.615, 8.733], [1.548, 6.716, 8.867], [6.301, 13.506, 8.867], [0.765, 0.869, 8.886], [5.518, 7.66, 8.886], [4.902, 1.796, 9.082], [3.112, 8.587, 9.082], [3.149, 3.502, 9.277], [7.902, 10.292, 9.277], [0.742, 3.022, 10.056], [5.495, 9.813, 10.056], [6.357, 5.756, 10.362], [4.549, 12.551, 10.362], [3.952, 5.288, 11.15], [8.674, 12.07, 11.134], [3.976, 0.24, 11.336], [2.191, 7.023, 11.337], [1.567, 1.148, 11.498], [6.334, 7.927, 11.523], [5.56, 2.096, 11.554], [3.746, 8.903, 11.543], [3.149, 2.978, 11.686], [7.873, 9.766, 11.708], [1.381, 4.685, 11.934], [6.097, 11.468, 11.9], [5.522, 4.248, 12.695], [3.682, 11.054, 12.713], [6.398, 0.203, 12.913], [4.59, 7.042, 12.914], [2.198, 6.432, 13.758], [6.897, 13.22, 13.715], [2.264, 1.358, 13.892], [6.995, 8.114, 13.96], [6.34, 2.181, 14.404], [4.444, 9.098, 14.263], [3.984, 2.996, 14.341], [8.621, 9.816, 14.441], [1.408, 4.054, 14.245], [6.098, 10.858, 14.194], [6.293, 5.855, 14.607], [4.36, 12.644, 14.601], [3.981, 5.298, 14.868], [8.521, 12.131, 14.975], [8.16, 2.338, 16.61], [5.703, 1.074, 16.604], [9.736, -0.002, 16.265], [9.31, 6.087, 17.05], [6.777, 4.754, 16.804], [10.711, 3.445, 16.844], [10.922, 9.646, 16.677], [8.181, 8.555, 16.611], [12.086, 7.209, 16.624], [10.242, 12.289, 16.982], [13.518, 10.998, 16.926], [10.112, 1.657, 18.913], [7.549, 0.561, 19.016], [4.939, -0.687, 18.849], [11.454, 5.407, 18.981], [8.789, 4.112, 19.009], [6.171, 2.929, 18.955], [12.896, 9.101, 18.928], [10.26, 7.927, 18.973], [7.538, 6.665, 19.043], [11.795, 11.624, 19.103], [9.055, 10.392, 18.927], [8.185, 2.347, 21.152], [5.537, 1.112, 21.152], [9.431, -0.122, 21.152], [9.588, 6.051, 21.152], [6.94, 4.816, 21.152], [10.834, 3.582, 21.152], [10.991, 9.755, 21.152], [8.342, 8.52, 21.152], [12.237, 7.286, 21.152], [9.745, 12.224, 21.152], [13.64, 10.99, 21.152], [10.133, 1.73, 23.202], [7.484, 0.495, 23.202], [4.835, -0.74, 23.202], [11.536, 5.434, 23.202], [8.887, 4.199, 23.202], [6.238, 2.964, 23.202], [12.939, 9.138, 23.202], [10.29, 7.903, 23.202], [7.641, 6.668, 23.202], [11.693, 11.607, 23.202], [9.044, 10.372, 23.202]]}, "structure_relaxed_by_DFT": {"cell_angstrom": [[6.543, 0.0, 0.0], [2.963, 13.581, 0.0], [0.0, 0.0, 28.702]], "elements": ["Pd", "Pd", "Si", "Si", "Pd", "Pd", "Si", "Si", "Si", "Si", "Pd", "Pd", "Si", "Si", "Pd", "Pd", "Pd", "Pd", "Si", "Si", "Pd", "Pd", "Si", "Si", "Si", "Si", "Pd", "Pd", "Si", "Si", "Pd", "Pd", "Pd", "Pd", "Si", "Si", "Pd", "Pd", "Si", "Si", "Si", "Si", "Pd", "Pd", "Si", "Si", "Pd", "Pd", "Pd", "Pd", "Si", "Si", "Pd", "Pd", "Si", "Si", "Si", "Si", "Pd", "Pd", "Si", "Si", "Pd", "Pd", "Au", "Au", "Au", "Au", "Au", "Au", "Au", "Au", "Au", "Au", "Au", "Au", "Au", "Au", "Au", "Au", "Au", "Au", "Au", "Au", "Au", "Au", "Au", "Au", "Au", "Au", "Au", "Au", "Au", "Au", "Au", "Au", "Au", "Au", "Au", "Au", "Au", "Au", "Au", "Au", "Au", "Au", "Au", "Au"], "positions_angstrom": [[3.121, 3.592, 5.5], [7.874, 10.382, 5.5], [0.828, 2.995, 5.893], [5.581, 9.786, 5.893], [5.649, 4.768, 6.27], [3.858, 11.558, 6.27], [3.24, 5.844, 6.107], [7.993, 12.635, 6.107], [7.402, 6.466, 6.26], [5.612, 13.257, 6.26], [6.687, 0.726, 6.483], [4.896, 7.517, 6.483], [4.893, 2.385, 6.56], [3.103, 9.176, 6.56], [2.528, 1.803, 7.497], [7.281, 8.594, 7.497], [1.546, 4.532, 7.792], [6.298, 11.323, 7.792], [5.714, 4.095, 8.524], [3.923, 10.886, 8.524], [3.947, 5.825, 8.733], [8.7, 12.615, 8.733], [1.548, 6.716, 8.867], [6.301, 13.506, 8.867], [0.765, 0.869, 8.886], [5.518, 7.66, 8.886], [4.902, 1.796, 9.082], [3.112, 8.587, 9.082], [3.149, 3.502, 9.277], [7.902, 10.292, 9.277], [0.742, 3.022, 10.056], [5.495, 9.813, 10.056], [6.352, 5.753, 10.34], [4.551, 12.544, 10.334], [3.961, 5.298, 11.159], [8.682, 12.096, 11.142], [3.957, 0.228, 11.336], [2.18, 7.007, 11.313], [1.553, 1.135, 11.497], [6.327, 7.923, 11.518], [5.527, 2.113, 11.53], [3.724, 8.919, 11.52], [3.121, 2.986, 11.699], [7.868, 9.772, 11.697], [1.356, 4.69, 11.903], [6.074, 11.464, 11.874], [5.509, 4.253, 12.712], [3.665, 11.069, 12.718], [6.345, 0.238, 12.902], [4.542, 7.08, 12.896], [2.178, 6.482, 13.775], [6.849, 13.237, 13.757], [2.199, 1.353, 13.913], [6.918, 8.127, 13.964], [6.28, 2.25, 14.352], [4.376, 9.134, 14.224], [3.882, 3.035, 14.313], [8.523, 9.838, 14.396], [1.438, 4.066, 14.196], [6.083, 10.856, 14.155], [6.296, 5.858, 14.55], [4.372, 12.664, 14.556], [3.979, 5.341, 14.851], [8.515, 12.149, 14.951], [8.219, 2.377, 16.61], [5.782, 1.091, 16.533], [9.767, 0.066, 16.33], [9.33, 6.106, 17.026], [6.817, 4.76, 16.754], [10.777, 3.47, 16.799], [10.937, 9.629, 16.634], [8.198, 8.576, 16.571], [12.114, 7.198, 16.612], [10.296, 12.278, 16.905], [13.486, 11.016, 16.853], [10.112, 1.658, 18.841], [7.541, 0.548, 18.931], [4.948, -0.682, 18.754], [11.46, 5.415, 18.895], [8.797, 4.113, 18.924], [6.172, 2.927, 18.876], [12.917, 9.103, 18.852], [10.268, 7.947, 18.906], [7.533, 6.657, 18.963], [11.795, 11.608, 19.032], [9.052, 10.407, 18.822], [8.174, 2.335, 21.018], [5.526, 1.1, 21.018], [9.42, -0.134, 21.018], [9.577, 6.039, 21.018], [6.929, 4.804, 21.018], [10.823, 3.57, 21.018], [10.98, 9.743, 21.018], [8.332, 8.508, 21.018], [12.226, 7.274, 21.018], [9.734, 12.212, 21.018], [13.629, 10.978, 21.018], [10.122, 1.718, 23.068], [7.473, 0.483, 23.068], [4.824, -0.752, 23.068], [11.525, 5.422, 23.068], [8.876, 4.187, 23.068], [6.227, 2.952, 23.068], [12.928, 9.126, 23.068], [10.279, 7.891, 23.068], [7.63, 6.656, 23.068], [11.682, 11.595, 23.068], [9.033, 10.36, 23.068]]}, "run_times": ["search of a film's placings with PET-MAD (108 atoms): 81 s on 16 vCPUs (AMD EPYC).", "r²SCAN+rVV10 relaxation of a slab, 5 runs (44 to 108 atoms): 70 to 320 s each on 16 vCPUs (AMD EPYC, Intel Xeon)."]}